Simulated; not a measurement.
{"material": "amorphous SiO₂/largely crystalline HfO₂ with an oxide layer of 75% Be and 25% Ca", "family": "dipole layers between amorphous silica and largely crystalline hafnia", "design": {"dopant": "Be", "codopant": "Ca", "share": 25}, "added_cations_1e14_per_cm2": {"Be": 5.44, "Ca": 1.81}, "method": "Learned potentials made this structure. NEP89 quenched the two films, and PET-MAD relaxed them, and then, with every mass set to 25 u, melted the middle of the stack at 5000 K, held it at 3200 K for 4.5 ps, cooled it to 1400 K in 9 ps and then to 100 K, and relaxed it. r²SCAN at 500 eV (PAW, Γ point, dipole correction) then relaxed it for up to 12 steps, towards 0.12 eV/Å. Atoms tagged 0 stayed where the potentials put them, and those tagged 2 moved as one body. The undoped stacks' and crystalline oxides' values were calculated beforehand in the DFT code, with the same PAW files. A threshold shift is the vacuum step of a blank, which is the same stack with a layer of HfO₂, less this stack's.", "check_against_measurements": "This method missed its check: for six elements, differences between mean shifts were 0.32 V off, where 0.25 was allowed and predicting no change gives 0.44. That supports a large change's direction, and not its size. The other quantities are unchecked. No measured shift was compared for Be. No measured shift was compared for Ca.", "limits": "There is no silicon channel, gate metal or fixed charge, and the layer was put at the interface by hand. The potentials have no explicit long-range electrostatics. PET-MAD's energies favour large dipoles more than r²SCAN's do, so it probably exaggerates differences between layers. The slab's free faces can set its gap. The melt's height is fixed by an assumed volume for each oxide, which the added thickness mostly repeats.", "note": "This is one small glass. Its step scatters from glass to glass by 0.6 to 1.2 V, depending on the layer, so only the mean of many is a prediction. A state's shares are as the DFT code divides it among the atoms, and another division would give other shares.", "zero_of_the_shifts": "The blank only adds HfO₂ to HfO₂, which should shift nothing, yet its vacuum step lies 0.26 ± 0.05 V from that of the stack with no layer, for an unknown cause. So the zero of these shifts is unsure by about that much, and those from the blank were mostly more negative than the measured ones. This layer's mean shift is negative from the blank and positive from the stack with no layer, so the calculation doesn't show which way it moves a threshold.", "threshold_shift_of_all_cells_V": {"mean": -0.222, "standard_error": 0.069, "cells": 128, "mean_from_the_stack_with_no_layer": 0.042}, "r2SCAN": {"vacuum_step_hafnia_less_silica_eV": -1.315, "slab_gap_eV": 4.089, "highest_filled_state_shares": {"O": 0.94, "Si": 0.04, "Hf": 0.0, "Be": 0.0, "Ca": 0.01}, "lowest_empty_state_shares": {"O": 0.46, "Si": 0.01, "Hf": 0.5, "Be": 0.01, "Ca": 0.02}, "threshold_shift_V": -0.526, "largest_force_left_eV_per_angstrom": 0.114, "dopants": {"Be": {"effective_coordination_number": 3.11, "oxygen_bond_angstrom": 1.56, "share_of_its_oxygens_on_Si": 0.44, "share_of_its_oxygens_on_Hf": 0.67}, "Ca": {"effective_coordination_number": 4.72, "oxygen_bond_angstrom": 2.334, "share_of_its_oxygens_on_Si": 0.6, "share_of_its_oxygens_on_Hf": 0.7}}, "Si_O_Si_bridges": 38, "oxygens_on_one_Si": 20, "O_O_bonds": 0}, "structure_from_the_learned_potentials": {"cell_angstrom": [10.5, 10.5, 28.0], "elements": "O Si O Si O O Si Si O Si O Si O O O O Si O O O O Si Si O O O Si O O O O O Si O O O O Si O O O O Si O O Si Si Si O O O Si O O Si O O O O O O Si Si O O O O O Si Si Si Si O Hf O O Hf O O O Hf Hf O O O Hf O Hf O Hf O O Hf O O O O Hf O O O O O Hf Hf O O Hf Hf O O Hf Hf O Hf O O Hf O O O O O O O O Hf O Hf O Hf O O O O O O Hf O O O Hf Hf Hf Be Ca O O O Ca Be O Be O Be Be Be O O O", "tags": "0011100001111100010101111001100101010111011010111111001101100000000000111122222221121211112122221211111121212222222221211112222111221212111121111111111111111111", "positions_angstrom": [[10.264, 2.8, 5.461], [2.263, 7.018, 7.005], [1.488, 8.669, 13.671], [6.863, 2.6, 15.682], [1.004, 7.534, 10.771], [3.798, 2.827, 8.25], [10.419, 5.594, 7.501], [8.931, 3.667, 5.97], [3.517, 6.931, 6.002], [4.849, 9.004, 14.129], [2.278, 1.225, 9.774], [3.509, 2.249, 9.721], [2.89, 9.218, 10.266], [5.509, 9.49, 10.792], [2.628, 7.058, 8.586], [5.298, 7.05, 7.826], [6.586, 6.3, 8.418], [8.596, 1.932, 12.417], [7.691, 7.498, 8.483], [7.274, 5.539, 12.705], [1.378, 5.684, 6.822], [10.352, 8.701, 11.164], [2.205, 1.639, 15.662], [9.204, 2.546, 9.978], [0.643, 10.135, 11.169], [4.754, 1.205, 6.309], [3.985, 2.627, 6.646], [7.28, 0.91, 10.273], [2.081, 5.078, 12.107], [5.816, 10.239, 8.279], [1.142, 0.468, 6.091], [5.729, 2.74, 14.596], [9.658, 3.0, 8.531], [0.702, 2.972, 12.681], [2.437, 2.69, 6.097], [3.361, 2.942, 13.162], [10.167, 6.987, 8.277], [6.44, 4.991, 11.381], [4.808, 1.435, 10.169], [5.857, 10.074, 14.793], [7.506, 3.908, 5.183], [9.322, 8.795, 9.952], [5.877, 0.223, 9.858], [3.308, 9.922, 7.401], [4.898, 4.972, 11.97], [5.055, 7.336, 6.239], [1.66, 10.317, 9.919], [9.009, 7.303, 9.376], [6.309, 5.763, 9.944], [0.746, 8.401, 16.037], [8.971, 6.206, 10.508], [3.562, 5.82, 12.223], [1.452, 8.335, 6.497], [1.031, 9.946, 8.498], [2.484, 7.598, 10.088], [2.86, 3.331, 10.698], [5.306, 8.948, 6.015], [3.577, 6.996, 11.091], [5.72, 7.78, 13.602], [5.923, 6.235, 5.373], [10.247, 4.506, 8.683], [1.723, 9.815, 7.076], [6.281, 4.722, 5.944], [6.855, 5.044, 7.434], [4.933, 3.802, 6.016], [8.547, 2.899, 7.352], [9.44, 5.187, 6.279], [0.447, 2.175, 7.946], [0.943, 2.064, 6.376], [4.836, 10.209, 6.974], [2.201, 3.416, 12.207], [7.954, 2.209, 10.968], [2.086, 7.984, 18.337], [8.465, 4.494, 17.305], [0.673, 6.452, 22.753], [0.668, 8.894, 22.815], [9.422, 2.506, 22.392], [2.419, 6.501, 20.794], [4.168, 6.451, 22.752], [2.42, 1.253, 20.811], [2.419, 7.747, 22.384], [10.007, 8.644, 14.384], [1.629, 3.128, 18.053], [9.419, 9.226, 21.002], [5.424, 5.656, 15.727], [5.922, 2.506, 22.392], [4.11, 0.043, 19.165], [5.829, 0.894, 18.572], [3.86, 9.582, 12.917], [2.204, 6.038, 18.578], [5.916, 6.505, 20.794], [0.247, 6.407, 14.42], [0.672, 5.088, 21.276], [2.42, 3.971, 20.995], [7.671, 8.894, 22.817], [0.67, 3.65, 22.811], [7.652, 0.405, 19.243], [9.42, 7.749, 22.385], [3.714, 8.568, 15.267], [9.455, 2.787, 17.804], [8.387, 2.777, 15.13], [4.008, 5.142, 18.793], [9.518, 0.059, 14.421], [9.412, 1.067, 18.672], [4.17, 10.34, 21.293], [0.668, 0.11, 19.094], [9.423, 6.501, 20.798], [7.332, 9.809, 16.118], [7.671, 10.342, 21.295], [5.922, 3.976, 20.997], [7.671, 1.208, 22.77], [2.42, 2.503, 22.393], [0.67, 10.34, 21.293], [9.424, 3.972, 20.993], [7.673, 5.088, 21.274], [0.673, 1.206, 22.769], [4.168, 8.892, 22.813], [2.696, 1.692, 18.728], [4.171, 1.206, 22.768], [2.505, 0.673, 16.983], [3.386, 2.856, 15.726], [8.159, 5.304, 19.02], [6.017, 9.553, 17.551], [5.921, 9.23, 21.005], [7.674, 3.65, 22.807], [5.921, 1.257, 20.811], [5.919, 7.748, 22.384], [8.375, 5.64, 15.588], [6.81, 6.388, 14.479], [6.946, 3.482, 11.047], [4.17, 5.087, 21.276], [2.419, 9.226, 21.002], [4.513, 2.467, 18.229], [9.421, 1.252, 20.812], [9.217, 10.154, 17.221], [7.668, 6.453, 22.748], [0.48, 5.399, 19.232], [0.26, 8.843, 17.87], [6.866, 1.279, 16.672], [10.406, 4.747, 16.595], [4.169, 3.649, 22.809], [9.826, 1.947, 13.949], [2.185, 7.133, 14.987], [4.407, 4.414, 16.916], [2.447, 9.865, 13.686], [3.791, 9.129, 17.414], [8.058, 8.175, 15.115], [2.226, 0.695, 14.378], [9.631, 8.179, 12.485], [10.224, 5.693, 12.125], [9.5, 6.246, 19.245], [0.71, 2.33, 15.691], [0.455, 3.326, 16.998], [9.612, 7.442, 18.282], [4.236, 2.785, 14.338], [9.937, 5.646, 15.471], [4.188, 9.309, 11.41], [3.422, 6.359, 13.717], [6.6, 3.718, 16.898], [2.737, 5.799, 16.576]]}, "structure_after_r2SCAN": {"cell_angstrom": [10.5, 10.5, 28.0], "elements": "O Si O Si O O Si Si O Si O Si O O O O Si O O O O Si Si O O O Si O O O O O Si O O O O Si O O O O Si O O Si Si Si O O O Si O O Si O O O O O O Si Si O O O O O Si Si Si Si O Hf O O Hf O O O Hf Hf O O O Hf O Hf O Hf O O Hf O O O O Hf O O O O O Hf Hf O O Hf Hf O O Hf Hf O Hf O O Hf O O O O O O O O Hf O Hf O Hf O O O O O O Hf O O O Hf Hf Hf Be Ca O O O Ca Be O Be O Be Be Be O O O", "tags": "0011100001111100010101111001100101010111011010111111001101100000000000111122222221121211112122221211111121212222222221211112222111221212111121111111111111111111", "positions_angstrom": [[10.264, 2.8, 5.461], [2.263, 7.018, 7.005], [1.679, 8.801, 13.606], [7.127, 2.818, 15.623], [1.064, 7.572, 10.75], [3.798, 2.827, 8.25], [10.419, 5.594, 7.501], [8.931, 3.667, 5.97], [3.517, 6.931, 6.002], [5.066, 9.13, 14.078], [2.245, 1.293, 9.79], [3.537, 2.246, 9.717], [2.925, 9.282, 10.233], [5.589, 9.422, 10.734], [2.628, 7.058, 8.586], [5.298, 7.05, 7.826], [6.586, 6.3, 8.418], [8.731, 1.94, 12.422], [7.691, 7.498, 8.483], [7.42, 5.6, 12.693], [1.378, 5.684, 6.822], [10.39, 8.722, 11.136], [2.452, 1.781, 15.596], [9.228, 2.517, 9.969], [0.655, 10.165, 11.145], [4.754, 1.205, 6.309], [3.985, 2.627, 6.646], [7.282, 0.926, 10.331], [2.246, 5.183, 12.072], [5.816, 10.239, 8.279], [1.142, 0.468, 6.091], [5.967, 2.976, 14.562], [9.658, 3.0, 8.531], [0.865, 3.09, 12.655], [2.437, 2.69, 6.097], [3.54, 3.085, 13.151], [10.167, 6.987, 8.277], [6.57, 5.031, 11.391], [4.791, 1.371, 10.171], [6.072, 10.195, 14.756], [7.506, 3.908, 5.183], [9.335, 8.801, 9.947], [5.909, 0.204, 9.859], [3.308, 9.922, 7.401], [5.028, 5.069, 11.96], [5.055, 7.336, 6.239], [1.674, 10.361, 9.903], [9.013, 7.31, 9.374], [6.379, 5.749, 9.934], [0.963, 8.529, 15.978], [9.015, 6.231, 10.524], [3.713, 5.935, 12.198], [1.452, 8.335, 6.497], [1.031, 9.946, 8.498], [2.541, 7.661, 10.068], [2.987, 3.382, 10.686], [5.306, 8.948, 6.015], [3.68, 7.13, 11.075], [5.932, 7.897, 13.564], [5.923, 6.235, 5.373], [10.247, 4.506, 8.683], [1.723, 9.815, 7.076], [6.281, 4.722, 5.944], [6.855, 5.044, 7.434], [4.933, 3.802, 6.016], [8.547, 2.899, 7.352], [9.44, 5.187, 6.279], [0.447, 2.175, 7.946], [0.943, 2.064, 6.376], [4.836, 10.209, 6.974], [2.373, 3.524, 12.195], [8.013, 2.206, 11.003], [2.404, 8.185, 18.244], [8.766, 4.695, 17.256], [1.003, 6.686, 22.691], [0.997, 9.128, 22.752], [9.752, 2.74, 22.33], [2.748, 6.736, 20.732], [4.498, 6.685, 22.689], [2.749, 1.488, 20.748], [2.748, 7.982, 22.321], [10.228, 8.758, 14.336], [1.945, 3.321, 17.967], [9.749, 9.46, 20.939], [5.687, 5.811, 15.7], [6.251, 2.74, 22.33], [4.431, 0.264, 19.1], [6.153, 1.105, 18.492], [4.05, 9.669, 12.874], [2.514, 6.242, 18.52], [6.246, 6.74, 20.731], [0.498, 6.536, 14.343], [1.002, 5.323, 21.214], [2.749, 4.206, 20.933], [8.0, 9.128, 22.754], [1.0, 3.885, 22.749], [7.97, 0.652, 19.18], [9.749, 7.984, 22.322], [3.924, 8.704, 15.216], [9.739, 2.984, 17.751], [8.647, 2.983, 15.056], [4.319, 5.339, 18.742], [9.713, 0.175, 14.416], [9.737, 1.266, 18.607], [4.499, 10.575, 21.23], [1.0, 0.324, 19.035], [9.752, 6.736, 20.735], [7.62, 9.995, 16.031], [8.001, 10.576, 21.232], [6.251, 4.211, 20.935], [8.001, 1.443, 22.707], [2.75, 2.738, 22.33], [0.999, 10.575, 21.231], [9.753, 4.206, 20.931], [8.003, 5.322, 21.212], [1.003, 1.441, 22.707], [4.498, 9.126, 22.75], [2.989, 1.873, 18.659], [4.501, 1.44, 22.706], [2.767, 0.826, 16.923], [3.633, 2.988, 15.672], [8.486, 5.512, 18.973], [6.349, 9.764, 17.509], [6.251, 9.464, 20.943], [8.003, 3.885, 22.745], [6.25, 1.492, 20.748], [6.249, 7.982, 22.321], [8.644, 5.79, 15.508], [7.046, 6.526, 14.443], [7.034, 3.5, 11.103], [4.499, 5.322, 21.214], [2.748, 9.461, 20.939], [4.802, 2.662, 18.141], [9.75, 1.487, 20.749], [9.516, 10.348, 17.179], [7.998, 6.688, 22.685], [0.793, 5.606, 19.168], [0.57, 9.048, 17.806], [7.137, 1.469, 16.564], [10.701, 4.92, 16.519], [4.499, 3.883, 22.746], [10.021, 2.055, 13.907], [2.4, 7.256, 14.972], [4.666, 4.553, 16.887], [2.662, 9.973, 13.653], [4.119, 9.335, 17.346], [8.282, 8.317, 15.098], [2.461, 0.815, 14.325], [9.734, 8.207, 12.488], [10.359, 5.748, 12.108], [9.828, 6.451, 19.192], [0.957, 2.466, 15.64], [0.745, 3.504, 16.926], [9.93, 7.663, 18.257], [4.468, 2.967, 14.298], [10.199, 5.78, 15.391], [4.281, 9.256, 11.38], [3.609, 6.489, 13.68], [6.903, 3.895, 16.877], [3.007, 5.937, 16.53]]}, "run_times": ["melt and quench of 2 cells with the learned potential PET-MAD, 64 runs (160 atoms): 3,147 to 11,234 s each on 4 vCPUs (AMD EPYC, Intel Xeon).", "r²SCAN relaxation, 128 runs (160 atoms): 100 to 1,109 s each on 16 vCPUs (AMD EPYC, Intel Xeon).", "HSE06 single point, 4 runs (160 atoms): 388 to 697 s each on 16 vCPUs (AMD EPYC, Intel Xeon)."]}